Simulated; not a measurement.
{"formula": "Bi2Se3", "space_group": "R-3m", "property": "band gap under pressure", "method": {"name": "r²SCAN+rVV10, from cells of slightly less and more volume with the shape and atoms relaxed, at 0 K", "program": "dft", "known_error": "In our tests of r²SCAN on nine mostly stiff crystals without moments, the gap's dE/d ln V was on average 1.0 eV from the measured one and its dE/dP 7 meV per GPa, though a soft crystal's error per GPa can be many times that."}, "notes": ["Its molecules, chains or layers are only weakly bound to one another, so the modulus, and any slope per GPa, is rough.", "The remaining notes are on the crystal's structure and ground state.", "Without spin–orbit coupling, the gap in r²SCAN+rVV10 of a compound of Pb, Bi or Po can be far wider than the real one, as it is in PbTe and Bi₂Te₃.", "With spin–orbit coupling a gap in r²SCAN+rVV10 is usually too narrow, so it needn't be nearer the real one than the gap without."], "caution": "Some of these results are doubtful; see the notes after them.", "values": {"gap_slope_with_pressure_meV_per_GPa": -136, "gap_slope_with_log_volume_eV": 4.19, "least_direct_gap_slope_with_log_volume_eV": 4.19, "hydrostatic_bulk_modulus_GPa": 30.9}, "measured": ["Measured: bulk modulus 32.9 GPa (powder, equation-of-state fit)."], "structure": {"cell": {"a": 4.144, "c": 29.347}, "sites": [["Bi", "6c", 0, 0, 0.3992], ["Se", "3a", 0, 0, 0], ["Se", "6c", 0, 0, 0.2145]], "relaxed_in": "r²SCAN+rVV10", "starting_structure": "a measured one from the Crystallography Open Database"}, "ground_state": {"method": "r²SCAN+rVV10", "program": "dft", "energy_above_hull_meV_per_atom": 0, "band_gap_eV": 0.62, "band_gap_with_spin_orbit_eV": 0.0, "magnetic_order": "none"}, "notes_on_the_results": {"notes": ["With 2% less and more volume (steps of 0.02 in ln V), and the shape and atoms relaxed, the pressure changes by +0.69 and −0.55 GPa, which is a bulk modulus of 30.9 GPa. Each 1% of volume changes a by 0.16% and c by 0.68%.", "The r²SCAN+rVV10 gap changes by −84 meV when squeezed and by +84 meV when stretched, so dE/d ln V is 4.19 eV and dE/dP is −135.7 meV per GPa.", "The gap stays direct, so the least direct gap has nearly the same slope.", "Spin–orbit coupling closes the gap in r²SCAN+rVV10, so these values, which leave it out, may be far off."]}, "run_times": {"this_property": ["r²SCAN+rVV10 relaxation in a fixed cell, 7 runs (5 atoms, 338 k-points): from 10 s (3 steps) to 21 s (4 steps) on 16 vCPUs, summing to 90 s.", "r²SCAN+rVV10 single point with band energies, 3 runs (5 atoms, 200 k-points): from 7 s (bands at 30 k-points) to 7 s (bands at 34 k-points) on 4 vCPUs (AMD EPYC), summing to 21 s.", "Together these used 25 vCPU-minutes."]}}